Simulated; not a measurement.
{"formula": "TiPtAl", "space_group": "P-62c", "property": "relaxed structure and formation energy", "method": {"name": "r²SCAN", "program": "dft", "known_error": "On alloys and other crystals with few anions or none in our tests, it missed measured formation enthalpies by 0.05 eV per atom and volumes by 1.5% on average. Its competing phases and elements may have used any of our builds. Put on one zero, their energies agreed within 0.13 meV per atom in nine of ten, but about one magnetic run in fifty ended in another state."}, "notes": ["A learned potential took the relaxation's first steps, and DFT finished it. No distortion of lower symmetry was looked for, except any that an order of spins or orbitals brings, so the crystal may be unstable against one.", "The values with spin–orbit coupling rest on a further run, with no atom moved. All the others leave it out.", "The hull is built from a list of measured and predicted phases of these elements, in the same method. Most of those were relaxed by a learned potential and then loosely by DFT, which in a few left the potential's cell as it was.", "In our tests the cohesive energies of 22 transition metals missed by 0.4 eV per atom on average, and a compound carries its elements' errors in proportion.", "The states at the Fermi level are averaged over about 0.1 eV.", "A label such as Pt1 counts that element's sites, in the structure's order.", "The formation energy is relative to ω-Ti (lower in r²SCAN than its usual form), fcc Pt and fcc Al."], "values": {"formation_energy_eV_per_atom": -0.994, "energy_above_hull_meV_per_atom": 0, "cohesive_energy_eV_per_atom": 5.65, "band_gap_eV": 0.0, "states_at_fermi_level_per_eV_per_atom": 0.43, "unenhanced_sommerfeld_coefficient_mJ_per_K2_per_mol_of_atoms": 1.01, "density_g_per_cm3": 9.43, "volume_Å3_per_atom": 15.85, "magnetic_order": "none", "formation_energy_with_spin_orbit_eV_per_atom": -0.995, "band_gap_with_spin_orbit_eV": 0.0, "states_at_fermi_level_with_spin_orbit_per_eV_per_atom": 0.38, "dimensions_of_bonding": 3, "is_polar": false, "nearest_neighbours_Å": {"Pt–Al": 2.53, "Ti–Pt": 2.7}, "neighbours": {"Ti": "5 Pt (2 at 2.70, 2 at 2.77 and 1 at 2.78 Å), 6 Al (2 at 2.87, 2 at 2.91 and 2 at 3.07 Å) and 4 Ti (2 at 3.42 and 2 at 3.43 Å)", "Pt1": "6 Al at 2.53 Å and 3 Ti at 2.78 Å", "Pt2": "3 Al at 2.58 Å, 6 Ti (3 at 2.70 and 3 at 2.77 Å) and 1 Pt at 2.93 Å", "Al": "4 Pt (2 at 2.53 and 2 at 2.58 Å) and 6 Ti (2 at 2.87, 2 at 2.91 and 2 at 3.07 Å)"}, "shortest_distances_of_other_pairs_Å": {"Al–Al": 3.24}, "lowest_mixture_of_other_formulas": [{"formula": "Ti8Pt7Al15", "space_group": "Imm2", "share_of_atoms": 0.606, "formation_energy_eV_per_atom": -0.88, "structure_is_by_analogy": true}, {"formula": "TiPt", "space_group": "P2_1/m", "share_of_atoms": 0.343, "formation_energy_eV_per_atom": -1.005, "structure_is_by_analogy": true}, {"formula": "Pt2Al3", "space_group": "P-3m1", "share_of_atoms": 0.051, "formation_energy_eV_per_atom": -1.083, "structure_is_from": "the Materials Project"}], "energy_above_that_mixture_meV_per_atom": -60}, "structure": {"cell": {"a": 6.954, "c": 6.81}, "sites": [["Ti", "6h", 0.0254, 0.4125, 0.25], ["Pt", "2b", 0, 0, 0.25], ["Pt", "4f", "1/3", "2/3", 0.5346], ["Al", "6g", 0.7314, 0, 0]], "relaxed_in": "r²SCAN", "before_relaxation": {"source": "a guess, made by putting other elements into another crystal's structure, and relaxing or resizing it with learned potentials", "space_group": "P-62c", "cell": {"a": 6.936, "c": 6.865}, "sites": [["Ti", "6h", 0.0269, 0.4137, 0.25], ["Pt", "2b", 0, 0, 0.25], ["Pt", "4f", "1/3", "2/3", 0.5359], ["Al", "6g", 0.732, 0, 0]]}}, "notes_on_the_results": {"notes": ["Another structure of this formula, one from the Materials Project in space group P6_3/mmc, lies 9 meV per atom above the crystal.", "The relaxed crystal is itself among the listed phases, one built by analogy with a form of HfPtAl.", "No lower state came from starting with parallel or opposed spins."]}, "run_times": {"relaxation_and_ground_state": ["The learned potential PET-MAD, first guess at the structure, which DFT may not use (18 atoms): 16 s on 4 vCPUs (AMD EPYC).", "r²SCAN single point, 3 runs (18 atoms): from 23 s (6×6×6 k-mesh, light settings) to 41 s (392 k-points) on 4 vCPUs (Intel Xeon), summing to 95 s.", "r²SCAN single point, 8 runs (spin-polarised, light settings): from 10 s to 60 s (both of those: 18 atoms, 6×6×6 k-mesh) on 16 vCPUs, summing to 4.6 min.", "r²SCAN relaxation (18 atoms, 162 k-points, 5 steps): 28 s on 16 vCPUs (Intel Xeon).", "r²SCAN single point with band energies (18 atoms, 6×6×6 k-mesh, bands at 92 k-points): 24 s on 16 vCPUs (Intel Xeon).", "r²SCAN single point with density of states (18 atoms, 5×5×5 k-mesh, 10×10×10 k-mesh for the density of states): 11 s on 16 vCPUs (AMD EPYC).", "r²SCAN+SOC single point with density of states (18 atoms, 5×5×5 k-mesh, 10×10×10 k-mesh for the density of states): 69 s on 16 vCPUs (Intel Xeon).", "Together these used 1.9 vCPU-hours."]}}